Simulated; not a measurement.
{"formula": "TaMo2B4", "space_group": "Immm", "property": "optical response and colour of a metal", "method": {"name": "r²SCAN", "program": "dft", "known_error": "In our tests on 21 metals, its reflectance near 633 nm missed the measured one by 4 percentage points in the median, but by 19 to 28 in copper, TiN and AuAl₂, and in an earlier test by 38 in VN."}, "notes": ["The spectrum is that of independent particles, without local fields or spin–orbit coupling. The free electrons' damping isn't calculated, but taken as 0.1 eV. The transitions between bands are smeared by 0.1 eV, and their lifetimes, which would smooth peaks and dips, are left out.", "A reflectance is a flat surface's at normal incidence, and the colour is that of its mirror reflection in daylight. They and ε are means over polarisations. The film is free-standing and has that mean ε, and the sunlight is AM1.5G. The sphere is far smaller than the wavelength, and a value for a range is a mean over photon energy.", "The lowest plasmon is taken as the first energy at which ε₁ rises through zero with an ε₂ under 2, or under 5 if that zero is sharp."], "values": {"unscreened_plasma_energy_of_free_electrons_eV": 6.11, "least_unscreened_plasma_energy_over_polarisations_eV": 5.54, "polarisation_of_plasmon_and_onset": "along a", "lowest_plasmon_eV": null, "interband_onset_eV": null, "reflectance_percent": {"450 nm": 52, "550 nm": 64, "633 nm": 71, "650 nm": 72}, "permittivity_at_633_nm": {"ε1": -16, "ε2": 23}, "interband_ε2": {"0.5 eV": 73, "0.75 eV": 70, "1 eV": 51, "1.25 eV": 46, "1.5 eV": 39, "2 eV": 21, "3 eV": 12, "5 eV": 13}, "plasmonic_quality_−ε1/ε2_at_633_nm": 0.7, "colour_CIELAB": {"L*": 84, "a*": 1, "b*": 11, "C*": 11}, "sunlight_absorbed_by_an_opaque_piece_percent": 32, "daylight_through_a_10_nm_film_percent": 22, "width_of_hyperbolic_range_eV": 0.0, "absorption_of_a_small_sphere_in_water_um2_per_um3": {"400 to 700 nm": 16, "700 to 1350 nm": 3.1}, "mean_interband_ε2_from_800_to_2500_nm": 56}, "structure": {"cell": {"a": 3.086, "b": 3.192, "c": 13.914}, "sites": [["Ta", "2a", 0, 0, 0], ["Mo", "4j", 0.5, 0, 0.1853], ["B", "4i", 0, 0, 0.4344], ["B", "4j", 0.5, 0, 0.3658]], "relaxed_in": "r²SCAN", "starting_structure": "a calculated one, made by putting other elements into a structure from the Materials Project or the Crystallography Open Database and relaxing it with the learned potential PET-OMat"}, "ground_state": {"method": "r²SCAN", "program": "dft", "energy_above_hull_meV_per_atom": 17, "magnetic_order": "none"}, "notes_on_the_results": {"notes": ["The free electrons' plasma energy is 6.11 eV (6.5 along a, 6.2 along b and 5.5 along c). The plasmon is given for light polarised along a, where the crystal conducts best. That polarisation's ε₁ first rises through zero at 3.32 eV, but with an ε₂ of 11 that is too damped to count as a plasmon. That polarisation has no plasmon up to 24 eV.", "For light polarised along a, the ε₂ of the transitions between bands is already over 1 at 0.3 eV, the lowest energy that is looked at, so no onset is given.", "At 633 nm, by axis, ε is −15 + 21i along a, −22 + 22i along b and −9.6 + 24i along c. Depending on the polarisation, it reflects 71% along a, 77% along b and 65% along c, a contrast of 12 points.", "The absorption of a small sphere of it in water has no strong, clear peak between 0.5 and 5 eV, but rises to 38 μm² per μm³ by 5 eV. The sphere's plasmon needs ε₁ near −3.5 and a small ε₂.", "From 4.84 eV to 6.22 eV, ε₁ is negative for one polarisation and positive for another, and that is the widest of several such stretches. But to count as hyperbolic it has to be larger in size than ε₂ in both, and no such range is 0.05 eV wide. Within that stretch it comes nearest at 4.96 eV, where ε is 1.3 + 11i along a, −3.1 + 16i along b and 2.3 + 12i along c."]}, "run_times": {"this_property": ["r²SCAN single point with independent-particle optics (7 atoms, 1,125 k-points, 68 bands, k·p interpolation between the k-points): 56 s on 4 vCPUs (AMD EPYC)."]}}